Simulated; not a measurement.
{"material": "amorphous SiO₂/largely crystalline HfO₂ with an oxide layer of 50% Sc and 50% Zr", "family": "dipole layers between amorphous silica and largely crystalline hafnia", "design": {"dopant": "Sc", "codopant": "Zr", "share": 50}, "added_cations_1e14_per_cm2": {"Sc": 3.63, "Zr": 3.63}, "method": "Learned potentials made this structure. NEP89 quenched the two films, and PET-MAD relaxed them, and then, with every mass set to 25 u, melted the middle of the stack at 5000 K, held it at 3200 K for 4.5 ps, cooled it to 1400 K in 9 ps and then to 100 K, and relaxed it. r²SCAN at 500 eV (PAW, Γ point, dipole correction) then relaxed it for up to 12 steps, towards 0.12 eV/Å. Atoms tagged 0 stayed where the potentials put them, and those tagged 2 moved as one body. The undoped stacks' and crystalline oxides' values were calculated beforehand in the DFT code, with the same PAW files. A threshold shift is the vacuum step of a blank, which is the same stack with a layer of HfO₂, less this stack's.", "check_against_measurements": "This method missed its check: for six elements, differences between mean shifts were 0.32 V off, where 0.25 was allowed and predicting no change gives 0.44. That supports a large change's direction, and not its size. The other quantities are unchecked. Measured with Sc alone, in other stacks: −0.05 V for a whole film of its oxide, with fixed charge taken out (Adachi et al., ECS Transactions 11(4), 157, 2007). No measured shift was compared for Zr.", "limits": "There is no silicon channel, gate metal or fixed charge, and the layer was put at the interface by hand. The potentials have no explicit long-range electrostatics. PET-MAD's energies favour large dipoles more than r²SCAN's do, so it probably exaggerates differences between layers. The slab's free faces can set its gap. The melt's height is fixed by an assumed volume for each oxide, which the added thickness mostly repeats.", "note": "This is one small glass. Its step scatters from glass to glass by 0.6 to 1.2 V, depending on the layer, so only the mean of many is a prediction. A state's shares are as the DFT code divides it among the atoms, and another division would give other shares.", "zero_of_the_shifts": "The blank only adds HfO₂ to HfO₂, which should shift nothing, yet its vacuum step lies 0.26 ± 0.05 V from that of the stack with no layer, for an unknown cause. So the zero of these shifts is unsure by about that much, and those from the blank were mostly more negative than the measured ones. This layer's mean shift is negative from the blank and positive from the stack with no layer, so the calculation doesn't show which way it moves a threshold.", "threshold_shift_of_all_cells_V": {"mean": -0.01, "standard_error": 0.059, "cells": 127, "mean_from_the_stack_with_no_layer": 0.251}, "r2SCAN": {"vacuum_step_hafnia_less_silica_eV": -1.667, "slab_gap_eV": 3.807, "highest_filled_state_shares": {"O": 0.95, "Si": 0.01, "Hf": 0.01, "Zr": 0.01, "Sc": 0.01}, "lowest_empty_state_shares": {"O": 0.32, "Si": 0.01, "Hf": 0.04, "Zr": 0.58, "Sc": 0.05}, "threshold_shift_V": 0.669, "largest_force_left_eV_per_angstrom": 0.064, "dopants": {"Sc": {"effective_coordination_number": 4.58, "oxygen_bond_angstrom": 2.042, "share_of_its_oxygens_on_Si": 0.61, "share_of_its_oxygens_on_Hf": 0.44}, "Zr": {"effective_coordination_number": 5.42, "oxygen_bond_angstrom": 2.088, "share_of_its_oxygens_on_Si": 0.37, "share_of_its_oxygens_on_Hf": 0.58}}, "Si_O_Si_bridges": 40, "oxygens_on_one_Si": 16, "O_O_bonds": 0}, "structure_from_the_learned_potentials": {"cell_angstrom": [10.5, 10.5, 29.0], "elements": "O O Si Si Si Si O Si O O O Si O O O O O O O O Si Si Si Si O O O O O O O Si O O O O O O Si O Si O O O Si Si Si Si O O Si Si Si O O O Si O O O O O O Si Si Si O O O O O O Hf O O O Hf O Hf O O Hf Hf O Hf O O O O Hf O Hf Hf O O O O O O O O O O O O O O O O Hf O O Hf Hf O Hf O O O O Hf Hf Hf O Hf Hf Hf Hf O O O O O O Hf O O O O Hf Hf O O Hf O O O Zr O Zr O O O O Sc O Zr Sc Sc O Zr O O O Sc O", "tags": "0100001111100111010100100100001000100110110110111110111110110001001100001121112222212221222111221122212121111112122221121212122112112221121121211111111111111111111111", "positions_angstrom": [[1.488, 1.186, 6.972], [3.19, 1.336, 9.849], [5.208, 3.607, 6.316], [2.001, 6.512, 8.536], [0.108, 1.765, 7.666], [2.524, 10.424, 6.746], [6.753, 2.825, 12.978], [0.205, 9.393, 11.533], [2.211, 0.215, 13.432], [5.843, 10.055, 16.4], [8.117, 5.49, 11.651], [10.142, 4.735, 7.966], [2.964, 9.984, 8.264], [8.868, 7.079, 9.618], [4.783, 9.874, 10.381], [10.258, 10.406, 12.724], [0.076, 7.246, 5.172], [7.153, 7.905, 17.613], [6.92, 10.474, 6.184], [6.925, 7.66, 14.874], [5.449, 0.636, 6.518], [6.545, 5.991, 6.457], [5.585, 6.776, 14.476], [3.738, 6.014, 6.18], [5.057, 3.62, 7.932], [6.522, 3.872, 10.037], [7.717, 6.801, 5.701], [5.443, 2.107, 5.839], [2.614, 6.814, 5.348], [1.752, 9.341, 5.814], [2.481, 7.128, 9.922], [5.653, 4.68, 8.995], [9.348, 0.839, 7.157], [1.266, 7.563, 7.54], [6.941, 8.484, 10.662], [9.539, 5.99, 7.145], [3.376, 6.123, 7.766], [4.566, 7.609, 11.519], [9.159, 5.698, 10.473], [9.103, 8.836, 6.287], [5.56, 8.876, 11.381], [0.493, 1.682, 9.244], [10.342, 3.314, 7.186], [1.384, 10.078, 10.648], [7.194, 2.869, 14.519], [9.23, 7.217, 6.101], [0.882, 1.038, 13.103], [7.961, 7.939, 16.176], [4.54, 5.384, 10.142], [9.232, 4.554, 9.301], [1.624, 1.169, 10.329], [4.172, 0.146, 9.143], [3.596, 6.478, 10.927], [7.735, 1.39, 15.152], [0.124, 5.706, 11.229], [0.742, 8.02, 12.217], [1.004, 6.419, 12.379], [7.96, 9.428, 8.381], [1.219, 1.923, 11.74], [9.414, 9.34, 10.584], [6.523, 4.466, 5.89], [3.907, 4.44, 5.753], [3.986, 0.092, 5.998], [8.272, 8.581, 9.754], [1.427, 7.761, 5.924], [8.323, 10.082, 6.955], [5.015, 0.868, 14.46], [5.5, 5.681, 13.318], [5.176, 6.732, 5.99], [1.083, 5.178, 8.576], [6.45, 5.825, 8.108], [5.37, 0.556, 8.137], [7.682, 1.724, 19.638], [2.386, 5.746, 20.088], [7.607, 4.268, 22.006], [3.438, 3.17, 16.687], [5.993, 9.589, 18.39], [9.408, 5.603, 20.123], [7.607, 8.049, 23.385], [0.612, 6.802, 21.803], [4.107, 4.273, 22.015], [5.858, 5.384, 22.289], [4.105, 8.051, 23.39], [2.124, 8.364, 19.462], [5.857, 0.14, 22.297], [0.607, 4.272, 22.015], [9.357, 1.503, 23.777], [4.317, 7.888, 14.628], [2.356, 1.507, 23.785], [4.107, 2.803, 23.409], [5.857, 1.505, 23.775], [0.517, 7.136, 19.767], [7.67, 6.89, 19.574], [3.083, 0.001, 16.109], [2.357, 9.2, 23.822], [2.357, 3.952, 23.828], [5.146, 5.898, 15.795], [9.297, 8.049, 19.466], [9.353, 3.948, 23.827], [0.61, 9.526, 22.005], [4.099, 1.554, 21.822], [5.973, 0.371, 20.126], [2.356, 6.757, 23.768], [4.163, 5.845, 18.156], [7.606, 1.55, 21.82], [0.961, 3.272, 18.725], [0.439, 0.382, 17.826], [5.737, 5.68, 20.167], [9.274, 2.984, 19.97], [5.709, 4.266, 18.679], [7.775, 0.17, 18.168], [4.095, 6.802, 21.804], [9.032, 0.726, 16.761], [0.609, 8.05, 23.39], [5.859, 9.196, 23.817], [2.357, 0.146, 22.302], [7.607, 9.522, 21.998], [1.823, 8.144, 16.652], [5.958, 8.136, 19.844], [4.105, 9.527, 22.005], [2.311, 9.862, 17.901], [0.607, 2.803, 23.409], [4.374, 1.734, 19.776], [9.358, 6.753, 23.757], [0.407, 1.554, 19.696], [9.357, 5.383, 22.289], [2.357, 5.39, 22.294], [4.066, 7.12, 19.752], [6.106, 3.034, 20.222], [5.86, 3.949, 23.828], [0.205, 1.888, 14.309], [2.303, 0.741, 19.975], [5.855, 6.756, 23.755], [0.609, 1.555, 21.822], [7.607, 2.801, 23.405], [3.736, 3.522, 19.236], [9.316, 0.458, 20.224], [9.356, 9.193, 23.815], [0.631, 5.914, 18.153], [9.569, 4.284, 18.401], [9.358, 0.14, 22.298], [5.874, 2.25, 17.998], [7.605, 6.796, 21.801], [2.381, 4.546, 18.122], [8.802, 2.488, 17.62], [2.598, 6.019, 12.161], [0.539, 5.936, 13.898], [3.825, 4.248, 15.029], [2.533, 5.589, 16.191], [3.685, 7.25, 16.515], [4.144, 0.404, 18.278], [2.24, 3.757, 14.135], [0.101, 4.39, 16.349], [7.587, 5.106, 18.344], [6.523, 4.45, 11.899], [4.181, 8.446, 18.049], [0.058, 3.889, 14.481], [6.716, 10.17, 14.555], [0.565, 6.51, 16.087], [5.773, 3.198, 15.366], [4.738, 1.415, 16.389], [8.458, 9.456, 15.768], [8.511, 3.825, 14.622], [5.742, 9.462, 12.873], [3.707, 9.925, 14.204], [9.193, 6.949, 16.221]]}, "structure_after_r2SCAN": {"cell_angstrom": [10.5, 10.5, 29.0], "elements": "O O Si Si Si Si O Si O O O Si O O O O O O O O Si Si Si Si O O O O O O O Si O O O O O O Si O Si O O O Si Si Si Si O O Si Si Si O O O Si O O O O O O Si Si Si O O O O O O Hf O O O Hf O Hf O O Hf Hf O Hf O O O O Hf O Hf Hf O O O O O O O O O O O O O O O O Hf O O Hf Hf O Hf O O O O Hf Hf Hf O Hf Hf Hf Hf O O O O O O Hf O O O O Hf Hf O O Hf O O O Zr O Zr O O O O Sc O Zr Sc Sc O Zr O O O Sc O", "tags": "0100001111100111010100100100001000100110110110111110111110110001001100001121112222212221222111221122212121111112122221121212122112112221121121211111111111111111111111", "positions_angstrom": [[1.488, 1.186, 6.972], [3.19, 1.292, 9.903], [5.208, 3.607, 6.316], [2.001, 6.512, 8.536], [0.108, 1.765, 7.666], [2.524, 10.424, 6.746], [7.346, 2.727, 12.723], [0.179, 9.35, 11.538], [2.514, 0.006, 13.276], [6.407, 10.035, 16.049], [8.184, 5.677, 11.56], [10.142, 4.735, 7.966], [2.964, 9.984, 8.264], [9.161, 7.17, 9.572], [4.847, 9.844, 10.331], [10.431, 10.297, 12.839], [0.076, 7.246, 5.172], [7.739, 7.9, 17.273], [6.92, 10.474, 6.184], [7.488, 7.582, 14.539], [5.449, 0.636, 6.518], [6.545, 5.991, 6.457], [6.1, 6.73, 14.275], [3.738, 6.014, 6.18], [5.057, 3.62, 7.932], [6.57, 3.84, 9.97], [7.717, 6.801, 5.701], [5.443, 2.107, 5.839], [2.614, 6.814, 5.348], [1.752, 9.341, 5.814], [2.521, 7.152, 9.9], [5.653, 4.68, 8.995], [9.348, 0.839, 7.157], [1.266, 7.563, 7.54], [6.926, 8.23, 10.419], [9.539, 5.99, 7.145], [3.376, 6.123, 7.766], [4.624, 7.608, 11.495], [9.284, 5.757, 10.426], [9.103, 8.836, 6.287], [5.678, 8.805, 11.233], [0.508, 1.717, 9.259], [10.342, 3.314, 7.186], [1.28, 10.05, 10.575], [7.745, 2.838, 14.27], [9.23, 7.217, 6.101], [1.156, 0.836, 13.168], [8.534, 7.931, 15.831], [4.565, 5.382, 10.083], [9.23, 4.578, 9.296], [1.61, 1.142, 10.342], [4.172, 0.146, 9.143], [3.67, 6.491, 10.86], [8.22, 1.375, 14.929], [0.234, 5.587, 11.188], [0.736, 7.938, 12.108], [1.124, 6.37, 12.276], [7.96, 9.428, 8.381], [1.292, 1.825, 11.829], [9.255, 9.389, 10.772], [6.523, 4.466, 5.89], [3.907, 4.44, 5.753], [3.986, 0.092, 5.998], [8.336, 8.565, 9.722], [1.427, 7.761, 5.924], [8.323, 10.082, 6.955], [5.507, 0.901, 14.155], [5.763, 5.569, 13.192], [5.176, 6.732, 5.99], [1.083, 5.178, 8.576], [6.45, 5.825, 8.108], [5.37, 0.556, 8.137], [8.366, 1.688, 19.28], [3.037, 5.734, 19.794], [8.285, 4.28, 21.678], [4.062, 3.182, 16.416], [6.653, 9.6, 18.046], [10.074, 5.612, 19.82], [8.286, 8.06, 23.056], [1.291, 6.814, 21.475], [4.786, 4.285, 21.687], [6.536, 5.396, 21.961], [4.784, 8.063, 23.062], [2.795, 8.349, 19.204], [6.536, 0.152, 21.969], [1.286, 4.284, 21.687], [10.035, 1.515, 23.449], [4.86, 7.86, 14.422], [3.035, 1.519, 23.456], [4.785, 2.815, 23.08], [6.536, 1.517, 23.447], [1.174, 7.135, 19.451], [8.324, 6.898, 19.239], [3.663, 0.01, 15.847], [3.036, 9.212, 23.493], [3.036, 3.964, 23.5], [5.754, 5.894, 15.629], [9.952, 8.037, 19.116], [10.032, 3.96, 23.498], [1.288, 9.538, 21.677], [4.778, 1.566, 21.494], [6.653, 0.377, 19.794], [3.034, 6.769, 23.44], [4.758, 5.871, 17.873], [8.284, 1.562, 21.492], [1.626, 3.259, 18.445], [1.102, 0.369, 17.535], [6.407, 5.682, 19.829], [9.94, 2.97, 19.694], [6.372, 4.276, 18.328], [8.418, 0.15, 17.789], [4.774, 6.814, 21.476], [9.711, 0.728, 16.353], [1.288, 8.062, 23.061], [6.538, 9.208, 23.488], [3.036, 0.158, 21.974], [8.286, 9.534, 21.67], [2.39, 8.124, 16.43], [6.625, 8.15, 19.524], [4.784, 9.539, 21.677], [2.956, 9.883, 17.663], [1.286, 2.815, 23.081], [5.074, 1.758, 19.454], [10.037, 6.765, 23.429], [1.063, 1.532, 19.36], [10.036, 5.395, 21.961], [3.035, 5.402, 21.965], [4.736, 7.146, 19.45], [6.804, 3.041, 19.862], [6.539, 3.961, 23.499], [0.624, 1.632, 14.51], [2.963, 0.707, 19.651], [6.534, 6.768, 23.427], [1.287, 1.567, 21.494], [8.286, 2.813, 23.077], [4.422, 3.54, 18.943], [9.976, 0.437, 19.891], [10.034, 9.205, 23.486], [1.282, 5.883, 17.869], [10.213, 4.259, 18.144], [10.037, 0.152, 21.97], [6.513, 2.262, 17.658], [8.284, 6.808, 21.473], [3.034, 4.534, 17.866], [9.485, 2.417, 17.369], [2.715, 5.996, 12.083], [0.844, 5.84, 13.797], [4.355, 4.267, 14.734], [3.107, 5.568, 15.889], [4.245, 7.25, 16.285], [4.806, 0.425, 17.969], [2.729, 3.644, 13.94], [0.65, 4.343, 16.134], [8.257, 5.106, 18.024], [6.808, 4.356, 11.794], [4.811, 8.475, 17.762], [0.614, 3.759, 14.325], [7.242, 10.181, 14.239], [1.131, 6.493, 15.851], [6.327, 3.232, 15.069], [5.326, 1.434, 16.09], [9.003, 9.448, 15.408], [9.077, 3.759, 14.382], [6.074, 9.42, 12.662], [4.2, 9.928, 13.963], [9.774, 6.964, 15.949]]}, "run_times": ["melt and quench of 2 cells with the learned potential PET-MAD, 64 runs (166 atoms): 2,042 to 5,586 s each on 4 vCPUs (AMD EPYC, Intel Xeon).", "r²SCAN relaxation, 128 runs (166 atoms): 121 to 901 s each on 16 vCPUs (AMD EPYC, Intel Xeon).", "HSE06 single point, 4 runs (166 atoms): 577 to 1,641 s each on 16 vCPUs (AMD EPYC, Intel Xeon)."]}